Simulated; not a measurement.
{"formula": "Li2MnO3", "space_group": "C2/m", "property": "electric field gradients and quadrupole couplings", "method": {"name": "r²SCAN+U (U = 1.7 eV on Mn)", "program": "dft", "known_error": "In our tests on 74 crystals, none a known magnet or with a U, 83 quadrupole couplings lay typically 10% from the measured ones, but small ones can be far off, and in four salts with nearly degenerate d orbitals Fe's Mössbauer splittings were mostly 1.6 to 3 times too large."}, "notes": ["The gradients are for atoms at rest. Vzz is the tensor's principal value of largest size. A coupling is the size of eQVzz/h, for the isotope's tabulated quadrupole moment Q (Stone, IAEA, INDC(NDS)-0833, 2021). A site's number counts its element's sites in the structure's order.", "The gradients are those of the magnetic state, whose order, uneven filling of the orbitals or slight distortion can give a site a gradient or an asymmetry that the structure's symmetry forbids. Where it makes a site's atoms differ, the largest is given. An NQR line leaves out the hyperfine field of that order, which would split it.", "The remaining notes are on the crystal's structure and ground state.", "In our tests on oxides, the gap in r²SCAN with a U missed measured ones by 0.5 eV on average, and was about as often too wide as too narrow.", "r²SCAN+U can choose the wrong magnetic order, or give one to a crystal that really has none."], "caution": "The crystal's structure or ground state is in some doubt; see the notes after the results.", "structure": {"cell": {"a": 4.919, "b": 8.507, "c": 5, "beta": 109.42}, "sites": [["Li", "2a", 0, 0, 0], ["Li", "2d", 0, 0.5, 0.5], ["Li", "4g", 0, 0.3389, 0], ["Mn", "4h", 0, 0.1671, 0.5], ["O", "4i", 0.2191, 0, 0.7272], ["O", "8j", 0.2461, 0.1785, 0.2761]], "relaxed_in": "r²SCAN+U (U = 1.7 eV on Mn)", "starting_structure": "a measured one from the Crystallography Open Database"}, "values": {"sites": {"Li1": {"Vzz_1e21_V_per_m2": -0.136, "asymmetry": 0.05, "isotope": "7Li", "quadrupole_coupling_size_MHz": 0.132, "highest_NQR_line_MHz": 0.066}, "Li2": {"Vzz_1e21_V_per_m2": -0.016, "asymmetry": 0.71, "isotope": "7Li", "quadrupole_coupling_size_MHz": 0.016, "highest_NQR_line_MHz": 0.009}, "Li3": {"Vzz_1e21_V_per_m2": 0.076, "asymmetry": 0.2, "isotope": "7Li", "quadrupole_coupling_size_MHz": 0.074, "highest_NQR_line_MHz": 0.037}, "Mn": {"Vzz_1e21_V_per_m2": 0.53, "asymmetry": 0.23, "Vzz_axis": "at 55° to its shortest bond (to O)", "isotope": "55Mn", "quadrupole_coupling_size_MHz": 4.25, "highest_NQR_line_MHz": 1.26}, "O1": {"Vzz_1e21_V_per_m2": -6.95, "asymmetry": 0.32, "isotope": "17O", "quadrupole_coupling_size_MHz": 4.3, "highest_NQR_line_MHz": 1.27}, "O2": {"Vzz_1e21_V_per_m2": -7.14, "asymmetry": 0.36, "isotope": "17O", "quadrupole_coupling_size_MHz": 4.42, "highest_NQR_line_MHz": 1.29}}}, "ground_state": {"method": "r²SCAN+U", "program": "dft", "energy_above_hull_meV_per_atom": 0, "magnetic_order": "antiferromagnetic", "kind_of_order_is_decided_in_this_method": false}, "notes_on_the_results": {"notes": ["By Löwdin's projections, Mn's d orbitals hold 5.00 electrons, and dxy + dx²−y² − (dxz + dyz)/2 − dz² is 0.00, with z along the axis of Vzz. These counts move charge from anions to cations, so they compare only between sites with like neighbours, and to about 0.03 electron. A positive imbalance makes Vzz more positive, but uneven p orbitals, which aren't counted, often outweigh it.", "The remaining notes are on the crystal's structure and ground state.", "The magnetic order is undecided, since the lowest states are too close to rank with confidence.", "The gap depends on the order: in r²SCAN+U and on the same k-points, another state, with a net moment of 3.0 μB per formula unit, has a gap that is 0.29 eV narrower."]}, "run_times": {"this_property": ["r²SCAN+U single point with electric field gradients (24 atoms, 256 k-points, spin-polarised): 22 s on 16 vCPUs (AMD EPYC).", "r²SCAN+U single point (24 atoms, 256 k-points, spin-polarised): 27 s on 16 vCPUs (AMD EPYC).", "Together these used 13 vCPU-minutes."]}}